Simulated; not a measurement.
{"formula": "YScP2", "space_group": "R-3m", "property": "Bader charges", "method": {"name": "r²SCAN, with Bader's analysis of the density", "program": "our DFT code", "known_error": "In our tests on over 100 crystals, our DFT code's and VASP's mean charges of an element differed by 0.01 e in the median, and by about 0.3 e at most, in perchlorates, where our DFT code's match a calculation with all the electrons."}, "notes": ["A Bader charge is not an oxidation state: in a salt it's usually smaller, and in an alloy it also counts how the atoms share the space.", "Our own script averages the atoms' charges, and gives any maximum of the density on a bond between two like atoms of a non-metal or metalloid to those atoms.", "Electrons between the atoms, as in an electride, count as an atom's unless the density has a maximum there."], "structure": {"cell": {"a": 3.895, "c": 19.03}, "sites": [["Y", "3a", 0, 0, 0], ["Sc", "3b", 0, 0, 0.5], ["P", "6c", 0, 0, 0.2449]], "relaxed_in": "r²SCAN", "starting_structure": "a calculated one from the Alexandria database"}, "values": {"mean_charges_e": {"Y": 1.83, "Sc": 1.73, "P": -1.78}, "mean_basin_volumes_Å3": {"Y": 14.7, "Sc": 10.8, "P": 28.9}}, "ground_state": {"method": "r²SCAN", "program": "our DFT code", "energy_above_hull_meV_per_atom": 20, "magnetic_order": "none"}, "run_times": {"this_property": ["Our DFT code, r²SCAN single point with Bader charges (4 atoms, 2,916 k-points): 16 s on 4 vCPUs (AMD EPYC)."]}}